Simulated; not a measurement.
{"title": "A matched pair for the selective deposition of Mo: Mo(NtBu)₂(NMe₂)₂, with Hacac as the inhibitor, on TiN(100) and on Al₂O₃", "precursor": "Mo(NtBu)₂(NMe₂)₂ [bis(tert-butylimido)bis(dimethylamido)molybdenum]", "inhibitor": "Hacac [acetylacetone (enol)]", "co-reactant": "H₂ [hydrogen]", "series": ["Selective deposition: each precursor, after Hacac [acetylacetone (enol)], on two surfaces. The first is bare TiN(100), and the second is amorphous Al₂O₃ with 7.2 OH per nm²", "Selective deposition: Mo(NtBu)₂(NMe₂)₂ [bis(tert-butylimido)bis(dimethylamido)molybdenum], after each inhibitor, on two surfaces. The first is bare TiN(100), and the second is amorphous Al₂O₃ with 7.2 OH per nm²"], "method": "Plane-wave PAW DFT, on periodic slabs. Learned potentials quenched any glass and proposed the poses and paths, and r²SCAN+rVV10 refined the lowest, so it gives the structures, bond lengths and charges. The other functionals' energies are single points on those structures, with hybrids only where the slab has a gap. A lower pose or path may exist, and only a few sorts of first reaction were searched. On a layer those were up to three sorts at what is left of the surface, and one attack on the inhibitor.", "known_errors": "Such calculations failed our test of whether they predict a measured selectivity. A kinetic rule, which we fixed beforehand, turned their energies into a call of growth on one surface, on the other, or with no selectivity. It was right for 22 of 50 published cases (44%), where always saying “no selectivity” is right for 25. Of the 25 selective cases it got 6 and had 3 backwards, and it called 9 of the other 25 selective. Where all the functionals agreed it was right for 19 of 38. On 24 further cases it got 11, as does that same guess. This tests the slabs, the energies and that rule together, and says nothing of any one energy's accuracy. The simpler comparisons of rates that are given here weren't tested themselves, and neither they nor the methods' agreement should be read as a forecast of whether or where a film grows. Each surface is one small, ideal patch, which is taken to stay as it is. A rate is that of the most reactive site that was found, however scarce, so a face with few such sites can seem as reactive as one with many. Steps, grain boundaries, dirt, later reactions, the precursor's decomposition in the gas and the growth of nuclei are left out, so a ratio of first steps' rates isn't a film's selectivity. This method's transition states missed our check against measurements: r²SCAN+rVV10 put 18 of 19, mostly of small molecules on silicon and metals, lower against the gas than experiments do, and was off by 0.38 eV on average (76% of their mean size, or 3.7 decades in a rate at 250 °C), and rev-vdW-DF2 by 0.30 eV (59%). A second check judged r²SCAN+rVV10's mean errors by pass marks that we fixed beforehand. Its measurements are mostly of small molecules, and its desorptions mostly of weakly bound ones, near 200 K. The 55 free-energy barriers to desorption from metals were 22% off, mostly too high, which passes, but is no better than guessing one value for all (rev-vdW-DF2 was 30% off, mostly too low, and misses). Without Au and Ag r²SCAN+rVV10's error is 32%, which would miss. The 31 on bare oxides and graphite were 18% off, which passes (rev-vdW-DF2 was 29% off, and misses). The 20 prefactors of desorption were 1.5 decades off, mostly too high, which only just passes, but is no better than guessing one value for all. The 16 free-energy barriers to a first reaction on metals were 26% off, mostly too low, which misses (rev-vdW-DF2 was 26% off, mostly too low, and misses). The 14 free-energy barriers to a layer's decomposition on metals were 51% off, mostly too high, which misses, and is no better than guessing one value for all (rev-vdW-DF2 was 50% off, and misses). The worst was four times too high, in a perfect layer that left its fragments no free site, and 3 more layers gave no value. The 10 chances that a precursor reacts at a collision were 4.2 decades off, too high in 8, which misses, and is no better than guessing one value for all (rev-vdW-DF2 was 4.0 decades off, too high in 8, and misses). About half of those references are our estimates from the dose that saturates a face, whereas the calculation is for its best site. The 12 chances that H₂ or CH₄ reacts at a collision with a metal were 1.6 decades off, too high in 12, which passes (rev-vdW-DF2 was 1.0 decades off, too high in 10, and passes). The 43 full layers' densities were 27% off, which misses. On metals the outcome was right for 42 of 43 molecules that react on heating, and 18 of 27 that leave whole, which misses. Another 5 of its slowest cases hadn't ended. No rate was checked for a precursor of Mo, Ru or Hf, on a native oxide, or for any precursor on a layer. The Al₂O₃ slab isn't in its lowest form. The values here count from the slab as it was prepared, unless they say otherwise.", "definitions": "Energies are electronic ones, in eV, with no zero-point term. A binding energy, a top and a reaction energy count from the surface and the molecule apart, and are negative where they lie lower. A reaction's top is its highest saddle, or what stands in for one, and its products may lie higher still. Its barrier is that top above the whole molecule's bound state, as it's given. No barrier was searched between that state and the gas or a path's start, so the desorption barrier is taken as the binding's size. A reaction's values are those of the site where its path was followed, and its product may lie lower at another. A table of the fastest reaction's rates takes each method's own fastest at each temperature. Where an earlier saddle is given, though, it does lie between the gas and the bound state, and the top is the highest after it. But on a layer each reaction's way in from the gas was followed too, and gives the top where it's the harder step. A layer's loss counts from the intact layer, with any co-reactant apart. It's that of one of the better-held molecules, so a weaker one may go sooner, and the last ones later. A method that has no value for it is given r²SCAN+rVV10's in the fates. Those and the uptakes are a freshly dosed layer's, before any co-reactant. A star marks what is bound to the surface, and ·H a molecule or ligand that has taken up a hydrogen.", "rates": {"about": "Rates are by transition-state theory, from each named method's energies on r²SCAN+rVV10's structures, with a value for each temperature. The spread is the range of the methods' logarithms. rev-vdW-DF2 and optB88-vdW are close kin, so their agreement shows little. Gases are ideal, with their translation, rigid rotation, symmetry number and spin. Calculated vibrations are r²SCAN+rVV10's harmonic ones, of the whole molecule and of the surface's light atoms that it engages. A small imaginary one counts as real, and any under 50 cm⁻¹ is raised to that. Estimated vibrations come from a rule of ours, which turns a gas's rigid motions into soft vibrations and is fitted to calculated ones, so their prefactors are only typical ones. On 919 calculated states, most of them outside that fit, it misses the free energy's thermal part by 12% on average (about 13-fold in a rate at 280 °C), and by far more with bulky ligands, so it's shifted to match a like calculated state where there is one. For a bulky precursor that is bonded or reacting on an insulator's layer, that shift instead comes from fits of ours to how tightly its structure is held, made on about 4,000 calculated states. With each face left out in turn, they miss those states' thermal part by 5% on average (about threefold in a rate at 250 °C). They're less sure in the most crowded states, and at a top that is no saddle. On a conductor's layer the same fits are used, and are less sure, since they were made on insulators. They're corrected there by half of their mean miss on the clean face, for that precursor or else for others. Every site is taken to cover 0.2 nm², to match the calculated one, to ignore its neighbours and to trap each molecule that strikes it while it's empty. Desorption follows from that by detailed balance. Where an earlier saddle lies between the gas and the bound molecule, desorption has to cross that too. “At once” marks a constant over kT/h, about 10¹³ s⁻¹, where this theory fails and no spread is given. A reaction's rate is how fast an unreacted site is converted for good, if that were its only reaction. A product can fall back until its by-product leaves, or until a further step uses it up, which is assumed to take a second. Only the time that a site spends unreacted is counted, so a rate can exceed that step's. A layer's group that leaves as a molecule counts as lost only once it's in the gas. An H atom that splits off an arriving molecule on a metal is assumed not to return. The rate includes the wait for a molecule, so it can't exceed the collisions, and methods that all reach that limit may still differ on the barrier. Tunnelling, other conformers and a weakly bound molecule's free gliding are left out, so the spread isn't the whole error. These are single steps on an ideal face, and not rates of growth.", "celsius": [150, 250, 350], "pressures_Pa": {"precursor": 10, "inhibitor": 100, "co-reactant": 100}}, "surfaces": {"TiN(100)": {"is": "bare TiN(100)", "work_function_eV": {"r²SCAN+rVV10": 2.78}}, "Al₂O₃": {"is": "amorphous Al₂O₃ with 7.2 OH per nm²", "note": "This is one patch of 1.1 nm² of one glass, whose sites differ from each other and from other patches'.", "slab's_band_edges_from_the_vacuum_eV": {"r²SCAN+rVV10": {"highest_filled": -6.72, "lowest_empty": -2.13}, "HSE06-D3(BJ)": {"highest_filled": -7.6, "lowest_empty": -1.92}}}}, "precursor_on_the_clean_surfaces": {"TiN(100)": {"cell": "1.78 nm², 160 atoms before the gas, 3×3 k-points and 510 eV", "whole_molecule": {"held_by": "4 bonds between its N and the face's Ti and 1 bond between its Mo and the face's N", "shortest_distances_Å": {"its N to the face's Ti": 1.93, "its Mo to the face's N": 2.06}, "its_most_stretched_bond": "Mo–N, by 16%", "bader_charge_of_the_bound_molecule_e": -1.49, "binding_energy_eV": {"r²SCAN+rVV10": -4.38, "rev-vdW-DF2": -3.51, "optB88-vdW": -3.94, "spread": "0.87 eV (20%)"}, "vibrations": "calculated", "desorption": {"log10_prefactor_per_second_at_250_C": 24.7, "log10_rate_constant_per_second": {"r²SCAN+rVV10": [-26.5, -16.7, -10.1], "rev-vdW-DF2": [-16.2, -8.3, -3.0], "optB88-vdW": [-21.3, -12.5, -6.5], "spread": [10.3, 8.4, 7.1]}}}, "fastest_reaction_by_r²SCAN+rVV10_at_250_C": {"equation": "Mo(NtBu)₂(NMe₂)₂ → Mo(NtBu)₂(NMe₂)* + NMe₂*", "doubts": ["Some of these results are doubtful; see the notes after them."], "sort": "scission of its Mo–NMe₂ bond", "lengths_at_its_top_Å": {"Mo–N, parting": 3.7}, "bader_charge_of_the_gas's_atoms_at_its_end_e": -1.53, "reaction_energy_eV": {"r²SCAN+rVV10": -4.17, "rev-vdW-DF2": -3.3, "optB88-vdW": -3.75, "spread": "0.87 eV (21%)"}, "vibrations": "calculated", "log10_prefactor_per_second_at_250_C": 13.6, "notes_on_the_results": {"doubts": ["By r²SCAN+rVV10 at 250 °C its product mostly falls back, so its rate rests on the assumed further step, and would be higher if that is quicker."]}}, "other_reactions": [{"equation": "Mo(NtBu)₂(NMe₂)₂ → C₁₂H₂₉MoN₄* + H*, by C–H scission, with the H going to the face's N", "doubts": ["Some of these results are doubtful; see the notes after them."], "r²SCAN+rVV10": {"reaction_energy_eV": -2.49}, "notes_on_the_results": {"doubts": ["At 250 °C its product mostly falls back.", "Its product is only a shoulder just past the saddle, and no settled form of it was found."]}}]}, "Al₂O₃": {"cell": "2.22 nm², 222 atoms before the gas, 1×1 k-points and 540 eV", "doubts": ["Some of these results are doubtful; see the notes after them."], "whole_molecule": {"held_by": "1 bond between its N and the face's Al, 1 bond between its Mo and the face's O and 2 hydrogen bonds between its N and the face's H", "shortest_distances_Å": {"its N to the face's Al": 1.97, "its Mo to the face's O": 2.08, "its N to the face's H": 1.49}, "its_most_stretched_bond": "Mo–N, by 13%", "bader_charge_of_the_bound_molecule_e": 0.0, "binding_energy_eV": {"r²SCAN+rVV10": -1.76, "rev-vdW-DF2": -1.32, "optB88-vdW": -1.71, "HSE06-D3(BJ)": -1.75, "ωB97M-V": -1.79, "spread": "0.47 eV (27%)"}, "vibrations": "calculated", "desorption": {"log10_prefactor_per_second_at_250_C": 24.6, "log10_rate_constant_per_second": {"r²SCAN+rVV10": [4.5, 8.3, 10.9], "rev-vdW-DF2": [9.7, 12.3, 12.8], "optB88-vdW": [5.0, 8.7, 11.3], "HSE06-D3(BJ)": [4.5, 8.3, 10.9], "ωB97M-V": [4.1, 8.0, 10.7], "spread": [5.6, 4.3, 2.1]}}}, "fastest_reaction_by_r²SCAN+rVV10_at_250_C": {"equation": "O–H* + Mo(NtBu)₂(NMe₂)₂ → O–Mo(NtBu)₂(NMe₂)* + HNMe₂ (one of its paths)", "doubts": ["Some of these results are doubtful; see the notes after them."], "sort": "exchange of its NMe₂ with the face's O–H", "lengths_at_its_top_Å": {"O–H, parting": 1.17, "H–N, forming": 1.35, "Mo–O, forming": 2.63}, "reaction_energy_with_the_by_product_in_the_gas_eV": {"r²SCAN+rVV10": -0.85, "rev-vdW-DF2": -0.6, "optB88-vdW": -0.92, "HSE06-D3(BJ)": -1.03, "ωB97M-V": -0.97, "spread": "0.43 eV (51%)"}, "the_same_with_the_product_settled_to_a_lower_form_which_the_rates_do_not_use_eV": {"r²SCAN+rVV10": -1.72, "rev-vdW-DF2": -1.39, "optB88-vdW": -1.73, "HSE06-D3(BJ)": -1.85, "ωB97M-V": -1.95, "spread": "0.56 eV (33%)"}, "desorption_barrier_of_the_by_product_eV": {"r²SCAN+rVV10": 1.52, "rev-vdW-DF2": 1.4, "optB88-vdW": 1.54, "HSE06-D3(BJ)": 1.38, "ωB97M-V": 1.65, "spread": "0.27 eV (18%)"}, "vibrations": "calculated", "log10_prefactor_per_second_at_250_C": 15.0, "notes_on_the_results": {"doubts": ["Another proposed path, which might be lower, came to nothing in DFT."]}}, "other_reactions": [{"equation": "O–H* + Mo(NtBu)₂(NMe₂)₂ → O–Mo(NtBu)(NHtBu)(NMe₂)₂*", "doubts": ["Some of these results are doubtful; see the notes after them."], "r²SCAN+rVV10": {"earlier_saddle_on_the_way_to_the_bound_molecule_eV": -1.51, "reaction_energy_eV": -1.77}, "notes_on_the_results": {"doubts": ["At 250 °C its product mostly falls back.", "Its product is only a shoulder just past the saddle, and no settled form of it was found.", "Its path starts from a form in which a proton has moved. The one way there that DFT traced has a saddle above the rest of its path, at about -1.51 eV in r²SCAN+rVV10. The bound molecule lies behind that too, so it counts in the rate from the gas, but not in the barrier from there. Another way might be lower."]}}, {"equation": "O–H* + Mo(NtBu)₂(NMe₂)₂ → O–Mo(NtBu)₂(NMe₂)* + HNMe₂ (one of its paths)", "doubts": ["Some of these results are doubtful; see the notes after them."], "r²SCAN+rVV10": {"reaction_energy_with_the_by_product_in_the_gas_eV": -0.19, "the_same_with_the_product_settled_to_a_lower_form_which_the_rates_do_not_use_eV": -1.03}, "notes_on_the_results": {"doubts": ["No barrier was found.", "Its rate has the by-product leave before the product takes its settled form. If the two go together, the reaction may last more readily than its rate says, by up to 2.6 decades in r²SCAN+rVV10 at 250 °C."]}}], "notes_on_the_results": {"doubts": ["One of the face's protons moved to, or well towards, another atom under the bound molecule. The binding includes that, and no barrier to it was searched for.", "D3's coefficients for Mo switch near these structures, by a step of about 0.13 eV for each such atom, so HSE06-D3(BJ)'s values are less sure."]}}}, "inhibitor_on_the_clean_surfaces": {"TiN(100)": {"cell": "1.16 nm², 104 atoms before the gas, 3×3 k-points and 540 eV", "whole_molecule": {"held_by": "2 bonds between its O and the face's Ti and 1 bond between its C and the face's Ti", "shortest_distances_Å": {"its O to the face's Ti": 1.99, "its C to the face's Ti": 2.27}, "its_most_stretched_bond": "C–O, by 14%", "bader_charge_of_the_bound_molecule_e": -1.17, "binding_energy_eV": {"r²SCAN+rVV10": -2.19, "rev-vdW-DF2": -1.7, "optB88-vdW": -1.95, "spread": "0.49 eV (22%)"}, "vibrations": "calculated", "desorption": {"log10_prefactor_per_second_at_250_C": 19.9, "log10_rate_constant_per_second": {"r²SCAN+rVV10": [-0.6, 2.7], "rev-vdW-DF2": [0.3, 4.1, 6.6], "optB88-vdW": [-2.6, 1.8, 4.7]}}}, "fastest_reaction_by_r²SCAN+rVV10_at_250_C": {"equation": "Hacac → acac* + H*, by O–H scission, with the H going to the face's N", "doubts": ["Some of these results are doubtful; see the notes after them."], "sort": "scission of its O–H bond at the face's N", "lengths_at_its_top_Å": {"O–H, parting": 1.14, "H–N, forming": 1.37}, "bader_charge_of_the_gas's_atoms_at_its_end_e": -0.5, "vibrations": "calculated", "log10_prefactor_per_second_at_250_C": 14.4, "notes_on_the_results": {"doubts": ["By r²SCAN+rVV10 at 250 °C its H could return within a second, so its rate holds only if that H is carried off."]}}, "other_reactions": [{"equation": "Hacac → C₅H₇O₂* + H*, by C–H scission, with the H going to the face's N", "notes_on_the_results": {"doubts": ["At 250 °C its product mostly falls back."]}}]}, "Al₂O₃": {"cell": "1.11 nm², 111 atoms before the gas, 1×1 k-points and 540 eV", "whole_molecule": {"held_by": "1 bond between its O and the face's Al and 1 hydrogen bond between its O and the face's H", "shortest_distances_Å": {"its O to the face's Al": 1.96, "its O to the face's H": 1.96}, "bader_charge_of_the_bound_molecule_e": -0.01, "binding_energy_eV": {"r²SCAN+rVV10": -1.44, "rev-vdW-DF2": -1.28, "optB88-vdW": -1.52, "HSE06-D3(BJ)": -1.39, "ωB97M-V": -1.5, "spread": "0.24 eV (17%)"}, "vibrations": "calculated", "desorption": {"log10_prefactor_per_second_at_250_C": 18.9, "log10_rate_constant_per_second": {"r²SCAN+rVV10": [3.1, 6.1, 8.2], "rev-vdW-DF2": [5.0, 7.7, 9.5], "optB88-vdW": [2.1, 7.5], "HSE06-D3(BJ)": [3.7, 6.6, 8.5], "ωB97M-V": [2.4, 5.6, 7.7]}}}, "fastest_reaction_by_r²SCAN+rVV10_at_250_C": {"equation": "OH* + Hacac → acac* + H₂O", "sort": "condensation of its O–H with the face's O–H group", "lengths_at_its_top_Å": {"O–H, parting": 1.65, "H–O, forming": 0.99, "Al–O, forming": 2.44}, "reaction_energy_with_the_by_product_in_the_gas_eV": {"r²SCAN+rVV10": -0.27, "rev-vdW-DF2": -0.13, "optB88-vdW": -0.3, "HSE06-D3(BJ)": -0.29, "ωB97M-V": -0.36, "spread": "0.23 eV (85%)"}, "the_same_with_the_product_settled_to_a_lower_form_which_the_rates_do_not_use_eV": {"r²SCAN+rVV10": -0.67, "rev-vdW-DF2": -0.56, "optB88-vdW": -0.74, "HSE06-D3(BJ)": -0.71, "ωB97M-V": -0.78, "spread": "0.22 eV (33%)"}, "desorption_barrier_of_the_by_product_eV": {"r²SCAN+rVV10": 0.91, "rev-vdW-DF2": 0.77, "optB88-vdW": 0.84, "HSE06-D3(BJ)": 0.76, "ωB97M-V": 0.88, "spread": "0.15 eV (16%)"}, "vibrations": "calculated", "log10_prefactor_per_second_at_250_C": 13.1}, "other_reactions": [{"equation": "Hacac → acac* + H*, by O–H scission", "doubts": ["Some of these results are doubtful; see the notes after them."], "notes_on_the_results": {"doubts": ["At 250 °C its product mostly falls back.", "Another proposed path, which might be lower, came to nothing in DFT.", "Its reaction energy is that of a lower form of the product, to which no way was calculated."]}}]}}, "inhibitor_layers": {"TiN(100)": {"form": "a layer of C₅H₇O₂ from Hacac, held by O–Ti bonds (Hacac → C₅H₇O₂* + ½ H₂)", "doubts": ["Some of these results are doubtful; see the notes after them."], "molecules_in_the_cell": 6, "molecules_per_nm2": 3.4, "height_Å": 5.0, "bonds_to_the_face": {"O–Ti": {"for_each_molecule": 2.0, "mean_Å": 1.98}}, "share_of_the_face_hidden_from_above": 0.95, "widest_opening_from_above_Å": 0.7, "widest_opening_with_one_missing_Å": 2.2, "energy_of_adding_the_first_eV": {"r²SCAN+rVV10": -2.22, "rev-vdW-DF2": -1.87, "optB88-vdW": -2.12, "spread": "0.35 eV (16%)"}, "loss_by_H₂": {"equation": "C₅H₇O₂* + H₂ → Hacac + H*", "note": "In r²SCAN+rVV10 its top is crossed far faster than this, and the rate is set by the escape of what leaves.", "reaction_energy_with_the_by_product_adsorbed_eV": {"r²SCAN+rVV10": 0.97, "rev-vdW-DF2": 1.17, "optB88-vdW": 1.17, "spread": "0.20 eV (21%)"}, "reaction_energy_with_the_by_product_in_the_gas_eV": {"r²SCAN+rVV10": 2.23, "rev-vdW-DF2": 1.91, "optB88-vdW": 2.25, "spread": "0.34 eV (15%)"}, "vibrations": "calculated", "log10_rate_per_molecule_per_second": {"r²SCAN+rVV10": [-16.7, -11.6, -8.1], "rev-vdW-DF2": [-12.9, -9.2, -7.2], "optB88-vdW": [-16.9, -11.8, -8.3], "spread": [4.0, 2.6, 1.1]}}, "notes_on_the_results": {"doubts": ["The program warned of the cell with 3 molecules (density in vacuum).", "The program warned of the cell with 4 molecules (density in vacuum).", "The program warned of the cell with 5 molecules (density in vacuum).", "The program warned of the cell with 7 molecules (density in vacuum).", "The program warned of the layer with a hole (density in vacuum)."]}}, "Al₂O₃": {"form": "a layer of C₅H₇O₂ from Hacac, held by O–Al bonds, in place of some of the face's OH (Hacac + OH* → C₅H₇O₂* + H₂O)", "molecules_in_the_cell": 4, "molecules_per_nm2": 3.6, "height_Å": 4.0, "bonds_to_the_face": {"O–Al": {"for_each_molecule": 2.0, "mean_Å": 1.92}}, "hydrogen_bonds": {"the face's O–H to its O": {"for_each_molecule": 0.5, "mean_Å": 2.01}}, "share_of_the_face_hidden_from_above": 0.92, "widest_opening_from_above_Å": 2.2, "widest_opening_with_one_missing_Å": 2.4, "face's_protons_left_in_the_cell": {"O–H": 4}, "energy_of_adding_the_first_eV": {"r²SCAN+rVV10": -0.67, "rev-vdW-DF2": -0.56, "optB88-vdW": -0.74, "HSE06-D3(BJ)": -0.71, "ωB97M-V": -0.78, "spread": "0.22 eV (33%)"}, "loss_by_heat": {"equation": "C₅H₇O₂* + H* → Hacac", "doubts": ["Some of these results are doubtful; see the notes after them."], "reaction_energy_with_the_by_product_in_the_gas_eV": {"r²SCAN+rVV10": 1.17, "rev-vdW-DF2": 1.03, "optB88-vdW": 1.34, "HSE06-D3(BJ)": 0.94, "ωB97M-V": 1.32, "spread": "0.40 eV (34%)"}, "vibrations": "calculated", "log10_rate_per_molecule_per_second": {"r²SCAN+rVV10": [1.0, 3.4, 5.0], "rev-vdW-DF2": [0.4, 2.9, 4.6], "optB88-vdW": [0.4, 2.8, 4.5], "HSE06-D3(BJ)": [1.9, 4.0, 5.5], "ωB97M-V": [0.4, 2.9, 4.5], "spread": [1.5, 1.2, 1.0]}, "notes_on_the_results": {"doubts": ["The layer is crowded, in that its weakest molecule gains 0.7 eV less than a lone one in r²SCAN+rVV10. Any one molecule's loss can relieve that, so a fast loss may only thin the layer."]}}, "loss_by_H₂": {"equation": "C₅H₇O₂* + H₂ → Hacac + H*", "doubts": ["Some of these results are doubtful; see the notes after them."], "reaction_energy_with_the_by_product_in_the_gas_eV": {"r²SCAN+rVV10": 2.18, "rev-vdW-DF2": 1.85, "optB88-vdW": 2.22, "HSE06-D3(BJ)": 1.83, "ωB97M-V": 2.35, "spread": "0.52 eV (24%)"}, "vibrations": "calculated", "log10_rate_per_molecule_per_second": {"r²SCAN+rVV10": [-17.4, -13.4, -10.6], "rev-vdW-DF2": [-17.2, -13.2, -10.5], "optB88-vdW": [-17.5, -13.5, -10.7], "HSE06-D3(BJ)": [-16.8, -12.9, -10.2], "ωB97M-V": [-17.7, -13.3, -10.6], "spread": [0.9, 0.6, 0.5]}, "notes_on_the_results": {"doubts": ["The layer is crowded, in that its weakest molecule gains 0.7 eV less than a lone one in r²SCAN+rVV10. Any one molecule's loss can relieve that, so a fast loss may only thin the layer."]}}}}, "precursor_on_a_full_layer": {"TiN(100)": {"cell": "1.78 nm², with 244 atoms in the slab and its layer, 2×2 k-points and a cutoff of 540 eV", "not_searched": ["The clean face's reaction Mo(NtBu)₂(NMe₂)₂ → C₁₂H₂₉MoN₄* + H*, by C–H scission, with the H going to the face's N wasn't searched here."], "whole_molecule": {"held_by": "no bond or hydrogen bond, going by distances", "shortest_distances_Å": {"its H to an inhibitor's H": 2.22}, "height_of_its_Mo_above_the_undisturbed_layer's_highest_heavy_atom_Å": 4.0, "bader_charge_of_the_bound_molecule_e": 0.01, "binding_energy_eV": {"r²SCAN+rVV10": -0.81, "rev-vdW-DF2": -0.68, "optB88-vdW": -1.05, "spread": "0.37 eV (46%)"}, "vibrations": "estimated", "desorption": {"log10_prefactor_per_second_at_250_C": 19.7, "log10_rate_constant_per_second": {"r²SCAN+rVV10": [11.4, 13.0, "at once"], "rev-vdW-DF2": [12.9, "at once", "at once"], "optB88-vdW": [8.5, 10.7, 12.1], "spread": [null, null]}}}}, "Al₂O₃": {"note": "These take the layer as given, though r²SCAN+rVV10 doesn't show it to stay at 150 or 250 or 350 °C.", "cell": "1.11 nm², with 159 atoms in the slab and its layer, 1×1 k-points and a cutoff of 540 eV", "doubts": ["Some of these results are doubtful; see the notes after them."], "not_searched": ["The clean face's reaction O–H* + Mo(NtBu)₂(NMe₂)₂ → O–Mo(NtBu)(NHtBu)(NMe₂)₂* wasn't searched here."], "whole_molecule": {"held_by": "no bond or hydrogen bond, going by distances", "shortest_distances_Å": {"its H to an inhibitor's H": 2.21}, "height_of_its_Mo_above_the_undisturbed_layer's_highest_heavy_atom_Å": 3.5, "bader_charge_of_the_bound_molecule_e": 0.0, "binding_energy_eV": {"r²SCAN+rVV10": -0.79, "rev-vdW-DF2": -0.76, "optB88-vdW": -1.18, "HSE06-D3(BJ)": -0.84, "ωB97M-V": -0.91, "spread": "0.42 eV (53%)"}, "vibrations": "estimated", "desorption": {"log10_rate_constant_per_second": {"r²SCAN+rVV10": [11.6, "at once", "at once"], "rev-vdW-DF2": [12.0, "at once", "at once"], "optB88-vdW": [7.0, 9.5, 11.1], "HSE06-D3(BJ)": [11.0, 12.7, "at once"], "ωB97M-V": [10.2, 12.0, "at once"], "spread": [5.0, null, null]}}}, "fastest_reaction_by_r²SCAN+rVV10_at_250_C": {"equation": "O–H* + Mo(NtBu)₂(NMe₂)₂ → O–Mo(NtBu)₂(NMe₂)* + HNMe₂", "doubts": ["Some of these results are doubtful; see the notes after them."], "sort": "exchange of its NMe₂ with the face's O–H", "lengths_at_its_top_Å": {"O–H, parting": 1.25, "H–N, forming": 1.27, "Mo–O, forming": 2.27}, "reaction_energy_with_the_by_product_in_the_gas_eV": {"r²SCAN+rVV10": -0.17, "rev-vdW-DF2": -0.08, "optB88-vdW": -0.57, "HSE06-D3(BJ)": -0.18, "ωB97M-V": -0.48, "spread": "0.49 eV (288%)"}, "desorption_barrier_of_the_by_product_eV": "The products lie under 0.1 eV higher apart than where the path ended, which may be a strained state.", "vibrations": "calculated and estimated", "log10_prefactor_per_second_at_250_C": 10.1, "notes_on_the_results": {"doubts": ["Its saddle wasn't followed down to the reactants and the products.", "The search moved inhibitors by up to 2.5 Å across the face, and the energies include that. No barrier to those moves was calculated, so the layer may block more than this shows.", "The search drew one of the face's own O atoms 2.6 Å up, and the energies include that. No barrier to that was calculated.", "The search drew one of the face's own O atoms 2.5 Å up in the products, and the energies include that. No barrier to that was calculated.", "Other bonds changed too, or an inhibitor was pushed up, and the energies include that."]}}, "notes_on_the_results": {"doubts": ["The bound precursor comes within 2.8 Å of its periodic image, so its energy includes that contact."]}}}, "precursor_on_a_layer_with_one_molecule_missing": {"TiN(100)": {"cell": "1.78 nm², with 230 atoms in the slab and its layer, 2×2 k-points and a cutoff of 540 eV", "not_searched": ["The clean face's reaction Mo(NtBu)₂(NMe₂)₂ → C₁₂H₂₉MoN₄* + H*, by C–H scission, with the H going to the face's N wasn't searched here."], "whole_molecule": {"held_by": "no bond or hydrogen bond, going by distances", "shortest_distances_Å": {"its H to the face's Ti": 2.97}, "height_of_its_Mo_above_the_undisturbed_layer's_highest_heavy_atom_Å": 2.1, "bader_charge_of_the_bound_molecule_e": 0.01, "binding_energy_eV": {"r²SCAN+rVV10": -0.84, "rev-vdW-DF2": -0.56, "optB88-vdW": -1.0, "spread": "0.44 eV (52%)"}, "vibrations": "estimated", "desorption": {"log10_prefactor_per_second_at_250_C": 19.7, "log10_rate_constant_per_second": {"r²SCAN+rVV10": [11.1, 12.7, "at once"], "rev-vdW-DF2": ["at once", "at once", "at once"], "optB88-vdW": [9.1, 11.2, 12.5]}}}, "fastest_reaction_by_r²SCAN+rVV10_at_250_C": {"equation": "Mo(NtBu)₂(NMe₂)₂ → Mo(NtBu)₂(NMe₂)* + NMe₂*", "doubts": ["Some of these results are doubtful; see the notes after them."], "sort": "scission of its Mo–NMe₂ bond", "lengths_at_its_top_Å": {"Mo–N, parting": 2.84}, "reaction_energy_eV": {"r²SCAN+rVV10": -0.15, "rev-vdW-DF2": 0.29, "optB88-vdW": -0.23, "spread": "0.52 eV (347%)"}, "vibrations": "estimated", "log10_prefactor_per_second_at_250_C": 10.9, "notes_on_the_results": {"doubts": ["Its saddle wasn't followed down to the reactants and the products.", "Its product has a MoC₁₀H₂₄N₃ with no bond to the face or the layer. Whether that would stay wasn't calculated."]}}, "other_reactions": [{"equation": "[C₅H₇O₂]* + Mo(NtBu)₂(NMe₂)₂ → NMe₂* + [C₅H₇O₂]Mo(NtBu)₂(NMe₂)*, where the inhibitor's group is in square brackets", "doubts": ["Some of these results are doubtful; see the notes after them."], "r²SCAN+rVV10": {"reaction_energy_eV": 0.34}, "notes_on_the_results": {"doubts": ["Its saddle wasn't followed down to the reactants and the products.", "Other bonds changed too, or an inhibitor was pushed up, and the energies include that."]}}]}, "Al₂O₃": {"note": "These take the layer as given, though r²SCAN+rVV10 doesn't show it to stay at 150 or 250 or 350 °C.", "cell": "1.11 nm², with 147 atoms in the slab and its layer, 1×1 k-points and a cutoff of 540 eV", "doubts": ["Some of these results are doubtful; see the notes after them."], "not_searched": ["The clean face's reaction O–H* + Mo(NtBu)₂(NMe₂)₂ → O–Mo(NtBu)(NHtBu)(NMe₂)₂* wasn't searched here."], "whole_molecule": {"held_by": "no bond or hydrogen bond, going by distances", "shortest_distances_Å": {"its H to the face's H": 2.0}, "height_of_its_Mo_above_the_undisturbed_layer's_highest_heavy_atom_Å": 0.8, "bader_charge_of_the_bound_molecule_e": 0.02, "binding_energy_eV": {"r²SCAN+rVV10": -1.08, "rev-vdW-DF2": -0.92, "optB88-vdW": -1.47, "HSE06-D3(BJ)": -1.1, "ωB97M-V": -1.25, "spread": "0.55 eV (51%)"}, "vibrations": "estimated", "desorption": {"log10_prefactor_per_second_at_250_C": 19.7, "log10_rate_constant_per_second": {"r²SCAN+rVV10": [8.1, 10.4, 11.8], "rev-vdW-DF2": [10.0, 11.9, "at once"], "optB88-vdW": [3.5, 6.7, 8.7], "HSE06-D3(BJ)": [7.9, 10.2, 11.7], "ωB97M-V": [6.2, 8.8, 10.5], "spread": [6.5, 5.2, null]}}}, "fastest_reaction_by_r²SCAN+rVV10_at_250_C": {"equation": "O–H* + Mo(NtBu)₂(NMe₂)₂ → O–Mo(NtBu)₂(NMe₂)* + HNMe₂", "doubts": ["Some of these results are doubtful; see the notes after them."], "sort": "exchange of its NMe₂ with the face's O–H", "lengths_at_its_top_Å": {"O–H, parting": 1.3, "H–N, forming": 1.2, "Mo–O, forming": 2.31}, "reaction_energy_with_the_by_product_in_the_gas_eV": {"r²SCAN+rVV10": 0.51, "rev-vdW-DF2": 0.81, "optB88-vdW": 0.34, "HSE06-D3(BJ)": 0.54, "ωB97M-V": 0.28, "spread": "0.53 eV (104%)"}, "vibrations": "calculated and estimated", "log10_prefactor_per_second_at_250_C": 8.4, "notes_on_the_results": {"doubts": ["Other bonds changed too, or an inhibitor was pushed up, and the energies include that."]}}, "other_reactions": [{"equation": "[C₅H₇O₂]* + Mo(NtBu)₂(NMe₂)₂ → NMe₂* + [C₅H₇O₂]Mo(NtBu)₂(NMe₂)*, where the inhibitor's group is in square brackets", "doubts": ["Some of these results are doubtful; see the notes after them."], "r²SCAN+rVV10": {"reaction_energy_eV": 0.67}, "notes_on_the_results": {"doubts": ["At 250 °C its product mostly falls back.", "Other bonds changed too, or an inhibitor was pushed up, and the energies include that."]}}], "notes_on_the_results": {"doubts": ["The bound precursor comes within 2.4 Å of its periodic image, so its energy includes that contact."]}}}, "comparison": {"about": "These are calculated steps on ideal slabs, and no forecast of whether or where a film grows, even where the methods agree. A rule that we built on such steps called 22 of 50 published cases of selective deposition rightly (44%), where always saying “no selectivity” gets 25. What follows comes from the same states as the rates above. The precursor's uptake is how often an empty site gains it for at least a second. Where the bound molecule stays that long, every collision is assumed to count, less any that a calculated saddle before that state turns back. Otherwise it's the collisions times the chance of its likeliest reaction that leaves its central atom there. It has a range where a product can fall back or carry that atom off, or where the whole molecule, if it ignored its neighbours, would fill most sites but leaves within a second, as the further step that uses that state up takes a second or no time. Where r²SCAN+rVV10 has a by-product leave within that second, its calculated exit is the further step, and gives no range. By our own criterion the inhibitor stays where a lone molecule takes the layer's form within 100 s at 100 Pa, and then can't return to the gas within a second. A form that loses an H to a metal, or an acidic one to a bare metallic nitride's N or a metal's adsorbed O (whose hop to the metal is assumed), stays instead unless it's over 0.2 eV uphill in free energy, with that H adsorbed or gone as H₂ at 0.1 Pa, and always where we lack the H's energy. The layer is then taken to be complete, unless heat removes one of its molecules, or takes one over the top of a scission on a metal (other than a β hydrogen's), within a second, which may only thin it, and the precursor then has no rate. Nor has it where a form that wouldn't last crosses such a top, or loses one of two fragments other than H, sooner than it returns to the gas. Otherwise, where no form stays the surface is taken to be clean, though a few molecules may still break there, and where only another form does, whose layer wasn't calculated, the precursor has no rate. A layer is full by our own cut-off on what a further molecule gains, and a missing molecule's site is as it was before the inhibitor came. Further bonds, cross-links and reactions of a molecule's leftover ligands are left out, and only a few sorts of loss were searched. A form that has given off a by-product is assumed not to return, though on a hydroxylated oxide it might, by taking a neighbouring OH's proton.", "the_inhibitor's_fate": {"TiN(100)": {"note": "These leave out its decomposition, which has no calculated rate.", "r²SCAN+rVV10": ["stays unless it decomposes", "stays unless it decomposes", "stays unless it decomposes"], "rev-vdW-DF2": ["stays unless it decomposes", "stays unless it decomposes", "stays unless it decomposes"], "optB88-vdW": ["stays unless it decomposes", "stays unless it decomposes", "stays unless it decomposes"]}, "Al₂O₃": {"r²SCAN+rVV10": ["thins or decomposes", "thins or decomposes", "thins or decomposes"], "rev-vdW-DF2": ["thins or decomposes", "thins or decomposes", "thins or decomposes"], "optB88-vdW": ["thins or decomposes", "thins or decomposes", "thins or decomposes"], "HSE06-D3(BJ)": ["thins or decomposes", "thins or decomposes", "thins or decomposes"], "ωB97M-V": ["thins or decomposes", "thins or decomposes", "thins or decomposes"]}}, "log10_of_the_precursor's_uptake_on_TiN(100)_over_that_on_Al₂O₃": {"without the inhibitor": {"r²SCAN+rVV10": [0.0, 0.0, 0.6], "rev-vdW-DF2": [0.2, "0.3 to 1.6", "1.8 to 2.8"], "optB88-vdW": [0.0, 0.0, 0.2], "spread": [0.2, 1.6, 2.6]}}, "at_250_C": {"the inhibitor": "By r²SCAN+rVV10, on TiN(100) the inhibitor stays unless it decomposes, and on Al₂O₃ it thins or decomposes. On TiN(100) the layer's form lasts only if the H that it loses is carried off. On TiN(100) no rate is given for the layer's loss by heat. On Al₂O₃ heat removes a better-held molecule of the layer in about 10^-3 s (C₅H₇O₂* + H* → Hacac, +1.2 eV), which may only thin it, as it's crowded. What that leaves can differ from the calculated gap.", "without the inhibitor": "By r²SCAN+rVV10, on TiN(100) the precursor binds by 4.4 eV and stays, and is assumed to be taken up at every collision, which is an upper limit, as any barrier on its way in is left out. On Al₂O₃ the precursor is taken up by reacting (O–H* + Mo(NtBu)₂(NMe₂)₂ → O–Mo(NtBu)₂(NMe₂)* + HNMe₂ (one of its paths)), at about 10^4 s⁻¹. Its calculated uptake is within tenfold on the two by r²SCAN+rVV10 and optB88-vdW, but left undecided between the two by rev-vdW-DF2. It's over 1 s⁻¹ on both by all 3 methods."}}, "run_times": {"about": "Measured hours of all the calculations that this pair draws on, most of which other records share. A card is a GPU.", "programs": ["dft", "dft", "PET-MAD-S 1.6.0", "dft-python", "simple-dftd3 1.7"], "r²SCAN+rVV10": {"core_hours": 3362.25}, "rev-vdW-DF2": {"core_hours": 203.57}, "optB88-vdW": {"core_hours": 206.3}, "HSE06-D3(BJ)": {"core_hours": 23.11, "card_hours": 0.2}, "ωB97M-V": {"core_hours": 104.05, "card_hours": 0.51}, "searches, and other runs": {"core_hours": 1241.5, "card_hours": 0.45}}}